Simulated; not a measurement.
{"fragment": "O", "formula": "O", "face": "Rh(111)", "about": "Part of a network of reactions for the thermal atomic layer deposition of Rh on itself. The slab was cut from the crystal at rev-vdW-DF2's lattice (a = 3.811 Å), and is 6.6 Å thick, with its lowest 50% of atoms held. In rev-vdW-DF2's tests of this slab with Cl, CO and an adatom, a finer k-mesh than the energies' moved an energy of adsorption by up to 0.01 eV (0.6%), a wider cell (where the site was the same) by 0.04 eV (2.1%), and more held layers by 0.06 eV (3.0%), where the percentages are of those energies' mean size. The clean slab has no moment in rev-vdW-DF2, but r²SCAN+rVV10 has a magnetic state that is 3 meV an atom lower, which isn't used.", "method": "Plane-wave PAW DFT. rev-vdW-DF2 made the structures and vibrations, from starts that learned potentials proposed, and r²SCAN+rVV10, optB88-vdW and RPBE are single points on those structures. optB88-vdW is close kin to rev-vdW-DF2, so their agreement shows little, and RPBE has no dispersion, so it binds large fragments too weakly. A star marks what is adsorbed. Each fragment is alone in its cell on a clean face, where a film that grows is crowded and rough. Energies are electronic, with no zero-point energy unless they say so. The slab is Rh64, with its lowest 32 atoms held, in a cell of 1.01 nm² by 20 Å, with a dipole correction. Its k-mesh is 2×2 shifted for structures and 3×3 shifted for energies, which are extrapolated from a Gaussian smearing of 0.2 eV. Each energy had a search for lower electronic states. rev-vdW-DF2's also tested for a magnet, and the other methods have spin only where it found one. Free molecules and solids were relaxed in rev-vdW-DF2 too, in cells and meshes of their own, and each method has one cutoff for them and the slab. Atoms count as bonded within 1.22 times the sum of their covalent radii plus 0.1 Å, and hollows of different stacking aren't told apart. Wavenumbers are with the slab held still, so by the reduced mass the stretch of a bond to one of its atoms is too low, by up to about half where that atom is much the lighter.", "search": "The learned potential PET-MAD relaxed 32 starts, which were made by docking it at random sites. Another learned potential relaxed 48 more starts. DFT relaxed 2 of the proposed structures.", "known_errors": ["Against 9 binding energies of H, O and small molecules on Ru, Rh and Ir, derived from measurements, the mean absolute error was 0.33 eV (29% of the mean size) in rev-vdW-DF2, 0.49 (43%) in r²SCAN+rVV10, 0.33 (29%) in optB88-vdW and 0.29 (25%) in RPBE. In rev-vdW-DF2, all of them were too strong. RPBE's error is mostly that of NH₃ and two alkanes, which it binds too weakly or not at all. In rev-vdW-DF2, 7 differences between them of over 0.2 eV (0.61 on average) were 25% off, and 100% had the right sign. So rev-vdW-DF2 missed our pass mark (0.2 eV and 25%, with differences under 50% off and 85% right in sign). Trends between faces are barely tested. No measured case had a halogen, a precursor or a large ligand, or was on Mo or a compound.", "A random 75 early fragments were searched again, about three times as hard and from another seed. In rev-vdW-DF2 that found a state over 0.1 eV lower (3% of a mean formation energy) in 6 of them, by at most 0.8 eV. The larger ones among them had had about 50 to 65 starts on PET-MAD, where later ones have 112."], "formation_energy_eV": {"reaction": "H2O(g) → O* + H2(g)", "rev-vdW-DF2": 0.21, "r²SCAN+rVV10": 0.17, "optB88-vdW": 0.16, "RPBE": 0.61, "range": "0.45 eV, 157% of their mean size (0.05 eV without RPBE)", "signs": "agree"}, "in_rev-vdW-DF2": {"bonded": "O to 3 Rh", "bonds_to_the_slab_Å": {"O1–Rh(s)": [1.98, 2.0, 2.0]}, "bader_charge_e": -0.74, "work_function_eV": {"clean": 5.43, "with_it": 5.55}, "d_band_centre_of_the_bonded_atoms_when_clean_eV": -1.77, "largest_move_of_a_slab_atom_Å": 0.09, "wavenumbers_cm-1": "342 355 482", "poses_and_their_eV_above_it_on_the_structures_mesh": [["O to 3 Rh", 0.0], ["O to 3 Rh", 0.09]], "structure_Å": "O1 0.00 0.00 1.29; Rh(s) 1.38 0.78 0.08; Rh(s) 0.02 -1.59 0.08; Rh(s) -1.36 0.79 0.09"}, "run_times": ["a search for a fragment's poses with the learned potential PET-MAD (65 atoms): 32 s on 16 vCPUs (AMD EPYC).", "relaxations with a learned potential, and not DFT (65 atoms): 4 s on one shared H100.", "rev-vdW-DF2 relaxation of a slab, 3 runs (64 to 65 atoms): 26 to 28 s each on 16 vCPUs (AMD EPYC).", "rev-vdW-DF2 single point on a slab, with a search for lower electronic states, 3 runs (64 to 65 atoms): 15 to 267 s each on 16 vCPUs (AMD EPYC).", "r²SCAN+rVV10 single point on a slab, with a search for lower electronic states, 2 runs (64 to 65 atoms): 91 to 103 s each on 16 vCPUs (AMD EPYC).", "optB88-vdW single point on a slab, with a search for lower electronic states, 2 runs (64 to 65 atoms): 26 to 34 s each on 16 vCPUs (AMD EPYC).", "RPBE single point on a slab, with a search for lower electronic states, 2 runs (64 to 65 atoms): 26 to 28 s each on 16 vCPUs (AMD EPYC).", "rev-vdW-DF2 force constants of an adsorbate by finite differences in the DFT code (65 atoms): 51 s on 16 vCPUs (AMD EPYC)."]}